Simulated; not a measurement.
{"formula": "BaInF5", "space_group": "Pmc2_1", "property": "electric field gradients and quadrupole couplings", "method": {"name": "r²SCAN", "program": "dft", "known_error": "In our tests on 74 crystals, 83 quadrupole couplings of various elements lay typically 10% from the measured ones, and within 25% four times in five, though small ones can be far off."}, "notes": ["The gradients are for atoms at rest. Vzz is the tensor's principal value of largest size. A coupling is the size of eQVzz/h, for the isotope's tabulated quadrupole moment Q (Stone, IAEA, INDC(NDS)-0833, 2021). A site's number counts its element's sites in the structure's order.", "Spin–orbit coupling is left out, which can move the gradients at and beside In. In our tests it moved some heavy elements' by next to nothing, and Bi's in Bi₂Se₃ by over half.", "The remaining notes are on the crystal's structure and ground state.", "The gap of a halide in r²SCAN is typically 25 to 35% too narrow, by our tests."], "caution": "The crystal's structure or ground state is in some doubt; see the notes after the results.", "structure": {"cell": {"a": 5.546, "b": 7.741, "c": 9.433}, "sites": [["Ba", "2a", 0, 0.1232, 0], ["Ba", "2b", 0.5, 0.3676, 0.3353], ["In", "2a", 0, 0.4021, 0.6428], ["In", "2b", 0.5, 0.1158, 0.7191], ["F", "2a", 0, 0.4095, 0.3133], ["F", "2b", 0.5, 0.0752, 0.9471], ["F", "4c", 0.2454, 0.2051, 0.5516], ["F", "4c", 0.2477, 0.0778, 0.2345], ["F", "4c", 0.2526, 0.3055, 0.7977], ["F", "4c", 0.261, 0.4353, 0.0682]], "relaxed_in": "r²SCAN", "starting_structure": "a guess, made by putting other elements into another crystal's structure, and relaxing or resizing it with learned potentials"}, "values": {"sites": {"Ba1": {"Vzz_1e21_V_per_m2": 9.87, "asymmetry": 0.21, "isotope": "137Ba", "quadrupole_coupling_size_MHz": 56.3, "highest_NQR_line_MHz": 28.4}, "Ba2": {"Vzz_1e21_V_per_m2": -6.22, "asymmetry": 0.18, "isotope": "137Ba", "quadrupole_coupling_size_MHz": 35.5, "highest_NQR_line_MHz": 17.9}, "In1": {"Vzz_1e21_V_per_m2": 6.89, "asymmetry": 0.54, "Vzz_axis": "at 83° to its shortest bond (to F)", "isotope": "115In", "quadrupole_coupling_size_MHz": 129, "highest_NQR_line_MHz": 20.9}, "In2": {"Vzz_1e21_V_per_m2": 6.25, "asymmetry": 0.16, "Vzz_axis": "at 88° to its shortest bond (to F)", "isotope": "115In", "quadrupole_coupling_size_MHz": 117, "highest_NQR_line_MHz": 19.4}, "F1": {"Vzz_1e21_V_per_m2": 6.1, "asymmetry": 0.56}, "F2": {"Vzz_1e21_V_per_m2": 6.86, "asymmetry": 0.55}, "F3": {"Vzz_1e21_V_per_m2": 5.95, "asymmetry": 0.4}, "F4": {"Vzz_1e21_V_per_m2": 6.7, "asymmetry": 0.08}, "F5": {"Vzz_1e21_V_per_m2": 5.01, "asymmetry": 0.1}, "F6": {"Vzz_1e21_V_per_m2": 6.9, "asymmetry": 0.04}}}, "ground_state": {"method": "r²SCAN", "program": "dft", "energy_above_hull_meV_per_atom": 32, "magnetic_order": "none"}, "notes_on_the_results": {"notes": ["By Löwdin's projections, In1's p orbital along the axis of Vzz holds 0.33 electrons, and the two across it 0.35 each on average; In2's p orbital along the axis of Vzz holds 0.34 electrons, and the two across it 0.35 each on average. These counts move charge from anions to cations, so they compare only between sites with like neighbours, and to about 0.03 electron. In our tests an imbalance of under 0.2 electron followed the gradient poorly.", "The remaining notes are on the crystal's structure and ground state.", "The crystal's relaxation began in space group P2_1 with 28 atoms in the primitive cell, and ended within 0.03 Å of the higher symmetry of space group Pmc2_1.", "Another structure of this formula, one from the Materials Project in space group P2_1/c, lies 11 meV per atom below the crystal."]}, "run_times": {"this_property": ["r²SCAN single point with electric field gradients (28 atoms, 90 k-points): 28 s on 16 vCPUs (Intel Xeon).", "r²SCAN single point (28 atoms, 90 k-points): 17 s on 16 vCPUs (AMD EPYC).", "Together these used 12 vCPU-minutes."]}}